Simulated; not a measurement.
{"material": "InBi on Si(001)", "family": "metallic compounds on silicon and germanium", "design": {"semiconductor": "Si", "face": "(001)", "contact": "InBi"}, "name": "InBi on Si(001)", "semiconductor": "Si", "semiconductor_face": "(001)", "contact": "InBi", "contact_structure": "relaxed from COD 9008957", "contact_space_group": "P4/nmm", "spin": "none, so any magnetic order is left out", "terminating_element": null, "segregated_element": null, "method": "Periodic cells of alternating semiconductor and contact, each with two interfaces and its own orientation of the contact, which takes the strain. The learned potential PET-MAD chose each cell's endings and arrangement. Our DFT code then relaxed all but the semiconductor's middle in r²SCAN (PAW, 480 eV). A barrier joins r²SCAN's Fermi level to the bulk's HSE06 band edges through the electrostatic potential in that middle, with spin–orbit coupling in the valence edge. It and the interface energy are means of the cell's two interfaces. The interface energy is against the bulk semiconductor and the strained contact, whose strain energy is the learned potential's, at the chemical potentials given, which are in the middle of any range that is left free, and against the pure element for any added atoms. That with no reservoir has each cell at the potentials that favour it least, of those that the two crystals allow. A relaxation has settled once its forces are under 0.12 eV/Å and the next step promises under 0.03 eV, or once they are under 0.35 eV/Å and two steps have gained under 0.03 eV.", "check_against_measurements": {"summary": "This method failed its comparison with measurements on such contacts. Against published barriers of 12 compound contacts on Si and Ge, half of them sputtered nitrides and most with one reading, it was 0.30 eV off (root mean square). The difference between two contacts was 0.36 eV off, which is worse than the 0.26 eV of predicting none, and had the right sign in only 7 of 18 pairs that differ by 0.2 eV or more. Three of the nitrides, including the worst miss, had an amorphous layer at the interface, which the calculation lacks, but it fails without them too. SiGe and interface energies are unchecked. So these values are this method's, and aren't known to be a real contact's.", "properties": {}}, "notes": ["every interface is clean and at 0 K; the search lets the outer 3 to 4 Å of each crystal mix, which for a reactive metal can take up most or all of the contact, as that may be only 11 Å thick", "the search is short and can miss the lowest arrangement, and the barriers have no image lowering or band bending", "the k-mesh is shifted to leave out the zone's centre, so states at a band's very edge aren't sampled; a negative barrier means that the Fermi level lies in the band, and its size is rough", "VASP supplied the band edges' small steps from the k-mesh to the true extrema, and the spin–orbit shift"], "caution": "Some of these results are doubtful; see the notes after them.", "electron_barrier_eV": 0.86, "hole_barrier_eV": 0.26, "hse06_band_gap_eV": 1.12, "interface_energy_J_per_m2": 0.8, "interface_energy_with_no_reservoir_J_per_m2": 0.81, "values_are": "means over the cells", "cells_without_a_result": 0, "barrier_standard_error_eV": 0.08, "barrier_standard_error_is": "from the 0.14 eV by which such a contact's cells usually scatter", "chemical_potentials_against_the_elements_eV": {"Si": 0.0, "In": -0.03, "Bi": -0.03}, "cells": [{"contact_face": "(001)", "contact_strains_percent": [0.1, 0.1], "area_angstrom2": 118.4, "formula": "Bi30In39Si144", "electron_barrier_eV": 0.89, "hole_barrier_eV": 0.23, "interface_energy_J_per_m2": 0.72, "rough_electron_barriers_at_the_semiconductors_upper_and_lower_faces_from_the_field_in_its_middle_eV": [0.94, 0.83], "k_mesh": [4, 4, 1], "largest_force_eV_per_angstrom": 0.055, "relaxation_settled": true, "thickest_mixed_layer_angstrom": 0.0, "contact_atoms": 69, "contact_atoms_over_3.6_angstrom_from_the_semiconductors": 53, "structure_from_the_learned_potential": {"lattice_angstrom": [[7.693, 7.693, 0.0], [-7.693, 7.693, 0.0], [-0.167, -4.645, 44.503]], "species": ["Bi", "Bi", "Bi", "Bi", "In", "In", "Bi", "In", "In", "In", "In", "In", "In", "In", "Si", "Si", "Si", "Si", "Si", "Si", "Si", "Si", "Si", "Si", "Si", "Si", "Si", "Si", "Si", "Si", "Si", "Si", "Si", "Si", "Si", "Si", "Si", "Si", "Si", "Si", "Si", "Si", "Si", "Si", "Si", "Si", "Si", "Si", "Si", "Si", "Si", "Si", "Si", "Si", "Si", "Si", "Si", "Si", "Si", "Si", "Si", "Si", "Si", "Si", "Si", "Si", "Si", "Si", "Si", "Si", "Si", "Si", "Si", "Si", "Si", "Si", "Si", "Si", "Si", "Si", "Si", "Si", "Si", "Si", "Si", "Si", "Si", "Si", "Si", "Si", "Si", "Si", "Si", "Si", "Si", "Si", "Si", "Si", "Si", "Si", "Si", "Si", "Si", "Si", "Si", "Si", "Si", "Si", "Si", "Si", "Si", "Si", "Si", "Si", "Si", "Si", "Si", "Si", "Si", "Si", "Si", "Si", "Si", "Si", "Si", "Si", "Si", "Si", "Si", "Si", "Si", "Si", "Si", "Si", "Si", "Si", "Si", "Si", "Si", "Si", "Si", "Si", "Si", "Si", "Si", "Si", "Si", "Si", "Si", "Si", "Si", "Si", "Si", "Si", "Si", "Si", "Si", "Si", "In", "In", "In", "In", "In", "In", "In", "In", "In", "Bi", "Bi", "Bi", "Bi", "Bi", "In", "Bi", "Bi", "Bi", "Bi", "Bi", "In", "In", "In", "In", "In", "In", "In", "In", "In", "In", "Bi", "Bi", "Bi", "Bi", "Bi", "Bi", "Bi", "Bi", "Bi", "Bi", "In", "In", "In", "In", "In", "In", "In", "In", "In", "In", "Bi", "Bi", "Bi", "Bi", "Bi"], "cartesian_positions_angstrom": [[-3.866, 7.54, -17.256], [3.342, 10.642, -16.866], [-0.271, 1.304, -16.824], [0.129, 5.702, -16.68], [-3.541, 10.419, -16.816], [0.097, 9.762, -16.275], [2.524, 7.833, -15.523], [-1.799, 3.627, -15.393], [1.594, 3.422, -15.408], [-1.739, 7.529, -15.28], [-6.002, 7.384, -15.204], [-1.698, 12.026, -15.261], [5.715, 7.203, -15.172], [1.452, 12.238, -15.105], [1.984, 8.499, -12.913], [-1.913, 10.87, -12.883], [-1.91, 8.437, -12.842], [1.898, 3.088, -12.813], [1.896, 10.922, -12.844], [-5.768, 8.383, -12.796], [5.775, 8.383, -12.804], [-1.924, 3.11, -12.822], [0.046, 7.841, -11.659], [-3.843, 11.424, -11.628], [-3.827, 7.822, -11.587], [-0.011, 3.717, -11.577], [3.837, 11.435, -11.6], [3.844, 7.853, -11.577], [0.003, 0.127, -11.549], [-0.018, 11.416, -11.555], [0.019, 5.792, -10.388], [3.836, 5.781, -10.378], [-3.834, 5.778, -10.355], [-0.009, 13.462, -10.335], [-3.839, 9.633, -10.093], [0.017, 9.603, -10.087], [3.842, 9.644, -10.072], [-0.0, 1.929, -10.054], [1.928, 5.774, -8.951], [-1.905, 5.782, -8.957], [5.755, 5.775, -8.943], [1.927, 13.466, -8.941], [-1.914, 9.61, -8.768], [-5.757, 9.622, -8.754], [5.763, 9.626, -8.744], [1.925, 9.626, -8.747], [-1.92, 11.576, -7.497], [-1.922, 7.655, -7.49], [1.925, 7.656, -7.49], [-5.765, 7.657, -7.487], [-1.916, 3.901, -7.49], [1.927, 3.892, -7.489], [5.762, 7.657, -7.486], [1.926, 11.587, -7.482], [-0.001, -0.018, -6.126], [0.004, 3.866, -6.123], [3.852, 11.561, -6.124], [-3.844, 7.674, -6.123], [-3.841, 11.558, -6.126], [3.844, 7.674, -6.12], [0.001, 7.676, -6.124], [-0.0, 11.56, -6.124], [0.0, 1.923, -4.76], [0.0, 5.77, -4.76], [-3.846, 5.77, -4.76], [-3.846, 9.616, -4.76], [3.846, 5.77, -4.76], [3.846, 9.616, -4.76], [0.0, 9.616, -4.76], [0.0, 13.462, -4.76], [-5.77, 5.77, -3.4], [1.923, 1.923, -3.4], [-1.923, 1.923, -3.4], [-1.923, 5.77, -3.4], [-1.923, 9.616, -3.4], [5.77, 5.77, -3.4], [1.923, 5.77, -3.4], [1.923, 9.616, -3.4], [-5.77, 7.693, -2.04], [1.923, 3.846, -2.04], [-1.923, 3.846, -2.04], [-1.923, 7.693, -2.04], [-1.923, 11.539, -2.04], [5.77, 7.693, -2.04], [1.923, 7.693, -2.04], [1.923, 11.539, -2.04], [3.846, 11.539, -0.68], [-3.846, 7.693, -0.68], [0.0, 0.0, -0.68], [0.0, 3.846, -0.68], [0.0, 7.693, -0.68], [0.0, 11.539, -0.68], [3.846, 3.846, -0.68], [3.846, 7.693, -0.68], [-3.846, 5.77, 0.68], [-3.846, 9.616, 0.68], [0.0, 1.923, 0.68], [0.0, 5.77, 0.68], [0.0, 9.616, 0.68], [0.0, 13.462, 0.68], [3.846, 5.77, 0.68], [3.846, 9.616, 0.68], [-1.923, 1.923, 2.04], [-1.923, 5.77, 2.04], [1.923, 13.462, 2.04], [-5.77, 9.616, 2.04], [1.923, 5.77, 2.04], [1.923, 9.616, 2.04], [-1.923, 9.616, 2.04], [5.77, 5.77, 2.04], [-1.923, 3.846, 3.4], [-1.923, 7.693, 3.4], [-5.77, 7.693, 3.4], [1.923, 3.846, 3.4], [1.923, 7.693, 3.4], [1.923, 11.539, 3.4], [-1.923, 11.539, 3.4], [5.77, 7.693, 3.4], [0.0, 0.0, 4.76], [0.0, 3.846, 4.76], [-3.846, 3.846, 4.76], [-3.846, 7.693, 4.76], [3.846, 3.846, 4.76], [3.846, 7.693, 4.76], [0.0, 7.693, 4.76], [0.0, 11.539, 4.76], [-0.003, 1.919, 6.164], [-0.064, 5.774, 6.091], [-3.836, 5.766, 6.058], [-3.842, 9.619, 6.184], [3.848, 5.772, 6.06], [3.843, 9.61, 6.193], [-0.001, 9.614, 6.167], [0.043, 13.461, 6.091], [1.9, 5.8, 7.341], [5.78, 5.76, 7.375], [-5.701, 5.758, 7.428], [-1.993, 5.762, 7.472], [1.907, 1.929, 7.565], [1.899, 9.596, 7.59], [5.787, 9.597, 7.593], [-1.902, 9.627, 7.592], [1.91, 3.984, 8.785], [-5.735, 7.621, 8.857], [1.945, 11.59, 8.874], [5.78, 7.562, 8.865], [-1.908, 11.654, 8.877], [1.885, 7.57, 8.876], [-1.965, 7.644, 8.907], [-1.941, 3.882, 8.918], [0.032, 14.688, 10.079], [3.812, 4.497, 10.092], [0.02, 4.541, 10.091], [0.035, 12.25, 10.118], [-0.044, 6.976, 10.131], [3.828, 7.012, 10.13], [3.828, 11.443, 10.281], [-3.877, 7.762, 10.312], [-4.149, 10.031, 11.68], [3.878, 9.292, 11.776], [-3.803, 5.736, 12.014], [-7.091, 8.148, 12.364], [0.46, 3.552, 12.493], [0.507, 11.492, 12.594], [-0.385, 7.617, 12.677], [3.256, 6.314, 12.862], [6.178, 6.004, 13.883], [-1.695, 1.726, 13.849], [-2.158, 10.273, 13.905], [1.786, 9.156, 13.95], [-1.659, 5.315, 14.081], [-5.938, 6.085, 14.13], [2.68, 3.704, 14.524], [2.403, 6.32, 16.384], [0.862, 1.802, 16.375], [-0.794, 12.663, 16.668], [-2.281, 7.901, 16.221], [3.842, 11.011, 16.285], [1.559, 4.086, 18.286], [0.013, 14.974, 18.386], [-1.636, 10.209, 18.245], [-3.089, 5.64, 18.174], [3.093, 8.763, 18.176], [4.573, 5.7, 18.437], [-4.532, 8.731, 18.19], [1.667, 11.838, 18.294], [0.034, 7.189, 18.078], [-1.513, 2.667, 18.164], [-3.898, 11.046, 20.223], [-5.324, 6.526, 20.15], [0.711, 9.51, 20.037], [-0.747, 4.988, 20.077], [5.345, 8.13, 20.145], [2.354, 6.345, 21.674], [0.783, 1.862, 21.722], [-0.678, 12.458, 21.665], [-2.202, 7.901, 21.628], [3.887, 10.979, 21.754], [1.56, 4.141, 23.624], [-0.174, 14.91, 23.481], [-1.573, 10.249, 23.569], [-3.204, 5.724, 23.497], [2.984, 8.709, 23.604], [4.68, 5.649, 23.53], [-4.537, 8.84, 23.514], [1.564, 11.804, 23.611], [0.074, 7.295, 23.572], [-1.544, 2.563, 23.656], [-3.833, 11.158, 25.447], [-5.485, 6.591, 25.299], [0.689, 9.62, 25.49], [-0.837, 5.005, 25.297], [5.273, 7.994, 25.53]]}, "structure_relaxed_in_r2scan": {"lattice_angstrom": [[7.693, 7.693, 0.0], [-7.693, 7.693, 0.0], [-0.289, -4.221, 44.439]], "species": ["Bi", "Bi", "Bi", "Bi", "In", "In", "Bi", "In", "In", "In", "In", "In", "In", "In", "Si", "Si", "Si", "Si", "Si", "Si", "Si", "Si", "Si", "Si", "Si", "Si", "Si", "Si", "Si", "Si", "Si", "Si", "Si", "Si", "Si", "Si", "Si", "Si", "Si", "Si", "Si", "Si", "Si", "Si", "Si", "Si", "Si", "Si", "Si", "Si", "Si", "Si", "Si", "Si", "Si", "Si", "Si", "Si", "Si", "Si", "Si", "Si", "Si", "Si", "Si", "Si", "Si", "Si", "Si", "Si", "Si", "Si", "Si", "Si", "Si", "Si", "Si", "Si", "Si", "Si", "Si", "Si", "Si", "Si", "Si", "Si", "Si", "Si", "Si", "Si", "Si", "Si", "Si", "Si", "Si", "Si", "Si", "Si", "Si", "Si", "Si", "Si", "Si", "Si", "Si", "Si", "Si", "Si", "Si", "Si", "Si", "Si", "Si", "Si", "Si", "Si", "Si", "Si", "Si", "Si", "Si", "Si", "Si", "Si", "Si", "Si", "Si", "Si", "Si", "Si", "Si", "Si", "Si", "Si", "Si", "Si", "Si", "Si", "Si", "Si", "Si", "Si", "Si", "Si", "Si", "Si", "Si", "Si", "Si", "Si", "Si", "Si", "Si", "Si", "Si", "Si", "Si", "Si", "In", "In", "In", "In", "In", "In", "In", "In", "In", "Bi", "Bi", "Bi", "Bi", "Bi", "In", "Bi", "Bi", "Bi", "Bi", "Bi", "In", "In", "In", "In", "In", "In", "In", "In", "In", "In", "Bi", "Bi", "Bi", "Bi", "Bi", "Bi", "Bi", "Bi", "Bi", "Bi", "In", "In", "In", "In", "In", "In", "In", "In", "In", "In", "Bi", "Bi", "Bi", "Bi", "Bi"], "cartesian_positions_angstrom": [[-3.755, 7.311, -17.175], [3.046, 10.453, -17.026], [-0.245, 1.356, -16.921], [0.564, 6.118, -16.784], [-3.035, 10.18, -17.013], [0.131, 9.758, -16.089], [2.773, 7.779, -15.374], [-2.228, 3.014, -15.332], [1.017, 3.658, -15.247], [-1.639, 7.373, -15.205], [-5.953, 7.449, -15.229], [-1.734, 12.029, -15.192], [5.957, 7.159, -15.107], [1.512, 12.271, -15.044], [1.967, 8.514, -12.837], [-1.916, 10.844, -12.844], [-1.899, 8.404, -12.823], [1.909, 3.077, -12.834], [1.896, 10.928, -12.803], [-5.775, 8.37, -12.8], [5.781, 8.367, -12.755], [-1.947, 3.098, -12.741], [0.034, 7.823, -11.615], [-3.85, 11.43, -11.627], [-3.833, 7.803, -11.59], [0.013, 3.718, -11.571], [3.817, 11.439, -11.548], [3.838, 7.838, -11.547], [0.02, 0.114, -11.522], [-0.022, 11.417, -11.531], [0.013, 5.78, -10.369], [3.831, 5.77, -10.36], [-3.838, 5.783, -10.331], [-0.012, 13.456, -10.314], [-3.85, 9.625, -10.106], [0.012, 9.603, -10.067], [3.836, 9.635, -10.047], [-0.004, 1.929, -10.048], [1.921, 5.767, -8.944], [-1.909, 5.778, -8.946], [5.751, 5.773, -8.936], [1.924, 13.464, -8.931], [-1.93, 9.611, -8.769], [-5.758, 9.62, -8.756], [5.763, 9.624, -8.738], [1.918, 9.62, -8.732], [-1.923, 11.576, -7.494], [-1.928, 7.656, -7.489], [1.919, 7.649, -7.482], [-5.77, 7.656, -7.484], [-1.918, 3.898, -7.482], [1.93, 3.888, -7.486], [5.76, 7.653, -7.48], [1.922, 11.585, -7.474], [-0.002, -0.018, -6.124], [0.006, 3.865, -6.123], [3.849, 11.56, -6.121], [-3.847, 7.674, -6.122], [-3.841, 11.556, -6.123], [3.84, 7.674, -6.119], [-0.006, 7.675, -6.124], [-0.005, 11.56, -6.121], [0.0, 1.923, -4.76], [0.0, 5.77, -4.76], [-3.846, 5.77, -4.76], [-3.846, 9.616, -4.76], [3.846, 5.77, -4.76], [3.846, 9.616, -4.76], [0.0, 9.616, -4.76], [0.0, 13.462, -4.76], [-5.77, 5.77, -3.4], [1.923, 1.923, -3.4], [-1.923, 1.923, -3.4], [-1.923, 5.77, -3.4], [-1.923, 9.616, -3.4], [5.77, 5.77, -3.4], [1.923, 5.77, -3.4], [1.923, 9.616, -3.4], [-5.77, 7.693, -2.04], [1.923, 3.846, -2.04], [-1.923, 3.846, -2.04], [-1.923, 7.693, -2.04], [-1.923, 11.539, -2.04], [5.77, 7.693, -2.04], [1.923, 7.693, -2.04], [1.923, 11.539, -2.04], [3.846, 11.539, -0.68], [-3.846, 7.693, -0.68], [0.0, 0.0, -0.68], [0.0, 3.846, -0.68], [0.0, 7.693, -0.68], [0.0, 11.539, -0.68], [3.846, 3.846, -0.68], [3.846, 7.693, -0.68], [-3.846, 5.77, 0.68], [-3.846, 9.616, 0.68], [0.0, 1.923, 0.68], [0.0, 5.77, 0.68], [0.0, 9.616, 0.68], [0.0, 13.462, 0.68], [3.846, 5.77, 0.68], [3.846, 9.616, 0.68], [-1.923, 1.923, 2.04], [-1.923, 5.77, 2.04], [1.923, 13.462, 2.04], [-5.77, 9.616, 2.04], [1.923, 5.77, 2.04], [1.923, 9.616, 2.04], [-1.923, 9.616, 2.04], [5.77, 5.77, 2.04], [-1.923, 3.846, 3.4], [-1.923, 7.693, 3.4], [-5.77, 7.693, 3.4], [1.923, 3.846, 3.4], [1.923, 7.693, 3.4], [1.923, 11.539, 3.4], [-1.923, 11.539, 3.4], [5.77, 7.693, 3.4], [0.0, 0.0, 4.76], [0.0, 3.846, 4.76], [-3.846, 3.846, 4.76], [-3.846, 7.693, 4.76], [3.846, 3.846, 4.76], [3.846, 7.693, 4.76], [0.0, 7.693, 4.76], [0.0, 11.539, 4.76], [-0.001, 1.917, 6.153], [-0.068, 5.774, 6.09], [-3.837, 5.766, 6.057], [-3.831, 9.618, 6.18], [3.857, 5.771, 6.055], [3.838, 9.609, 6.184], [-0.001, 9.614, 6.155], [0.047, 13.464, 6.098], [1.9, 5.784, 7.315], [5.786, 5.772, 7.376], [-5.695, 5.765, 7.43], [-1.997, 5.759, 7.47], [1.917, 1.918, 7.544], [1.894, 9.596, 7.573], [5.781, 9.589, 7.564], [-1.893, 9.626, 7.584], [1.904, 3.962, 8.754], [-5.723, 7.635, 8.857], [1.933, 11.589, 8.858], [5.786, 7.583, 8.859], [-1.91, 11.655, 8.866], [1.895, 7.56, 8.832], [-1.957, 7.645, 8.899], [-1.968, 3.859, 8.884], [0.038, 14.712, 10.068], [3.794, 4.511, 10.054], [0.0, 4.491, 10.032], [0.028, 12.28, 10.092], [-0.023, 6.918, 10.064], [3.827, 7.011, 10.087], [3.813, 11.456, 10.26], [-3.854, 7.743, 10.316], [-3.845, 10.062, 11.607], [3.76, 9.295, 11.725], [-3.756, 5.72, 12.004], [-7.037, 8.141, 12.363], [0.277, 3.415, 12.427], [0.564, 11.589, 12.555], [-0.158, 7.345, 12.626], [3.264, 6.414, 12.815], [6.252, 6.037, 13.861], [-1.873, 1.538, 13.87], [-2.316, 10.617, 14.096], [1.618, 9.224, 13.963], [-1.628, 5.224, 14.068], [-5.855, 6.148, 14.161], [2.475, 3.833, 14.37], [2.383, 6.369, 16.4], [0.833, 1.847, 16.403], [-0.751, 12.713, 16.683], [-2.319, 7.983, 16.279], [3.834, 11.086, 16.356], [1.569, 4.121, 18.322], [0.02, 15.039, 18.434], [-1.594, 10.24, 18.273], [-3.103, 5.702, 18.243], [3.102, 8.792, 18.2], [4.586, 5.724, 18.424], [-4.567, 8.801, 18.239], [1.666, 11.882, 18.375], [0.01, 7.204, 18.108], [-1.529, 2.713, 18.211], [-3.829, 11.076, 20.249], [-5.327, 6.584, 20.22], [0.758, 9.492, 20.074], [-0.749, 5.007, 20.127], [5.333, 8.145, 20.187], [2.424, 6.468, 21.763], [0.768, 1.995, 21.723], [-0.687, 12.512, 21.722], [-2.272, 7.957, 21.65], [3.798, 11.066, 21.847], [1.663, 4.191, 23.66], [-0.143, 14.993, 23.419], [-1.539, 10.244, 23.592], [-3.217, 5.797, 23.617], [3.026, 8.762, 23.729], [4.708, 5.642, 23.66], [-4.584, 8.837, 23.54], [1.506, 11.822, 23.766], [0.052, 7.295, 23.537], [-1.577, 2.62, 23.651], [-3.771, 11.033, 25.502], [-5.581, 6.656, 25.443], [0.68, 9.511, 25.548], [-0.765, 5.016, 25.36], [5.393, 8.017, 25.516]]}}, {"contact_face": "(101)", "contact_strains_percent": [4.1, -5.6], "area_angstrom2": 103.6, "formula": "Bi18In24Si118", "electron_barrier_eV": 0.8, "hole_barrier_eV": 0.32, "interface_energy_J_per_m2": 0.81, "rough_electron_barriers_at_the_semiconductors_upper_and_lower_faces_from_the_field_in_its_middle_eV": [0.72, 0.88], "k_mesh": [4, 2, 1], "largest_force_eV_per_angstrom": 0.062, "relaxation_settled": true, "thickest_mixed_layer_angstrom": 0.0, "contact_atoms": 42, "contact_atoms_over_3.6_angstrom_from_the_semiconductors": 29, "structure_from_the_learned_potential": {"lattice_angstrom": [[3.846, 7.693, 0.0], [-11.539, 3.846, 0.0], [-1.722, -2.335, 36.322]], "species": ["Bi", "Bi", "Bi", "Bi", "Bi", "Bi", "In", "In", "In", "In", "In", "In", "Si", "Si", "Si", "Si", "Si", "Si", "Si", "Si", "Si", "Si", "Si", "Si", "Si", "Si", "Si", "Si", "Si", "Si", "Si", "Si", "Si", "Si", "Si", "Si", "Si", "Si", "Si", "Si", "Si", "Si", "Si", "Si", "Si", "Si", "Si", "Si", "Si", "Si", "Si", "Si", "Si", "Si", "Si", "Si", "Si", "Si", "Si", "Si", "Si", "Si", "Si", "Si", "Si", "Si", "Si", "Si", "Si", "Si", "Si", "Si", "Si", "Si", "Si", "Si", "Si", "Si", "Si", "Si", "Si", "Si", "Si", "Si", "Si", "Si", "Si", "Si", "Si", "Si", "Si", "Si", "Si", "Si", "Si", "Si", "Si", "Si", "Si", "Si", "Si", "Si", "Si", "Si", "Si", "Si", "Si", "Si", "Si", "Si", "Si", "Si", "Si", "Si", "Si", "Si", "Si", "Si", "Si", "Si", "Si", "Si", "Si", "Si", "Si", "Si", "Si", "Si", "Si", "Si", "In", "In", "In", "Bi", "Bi", "In", "In", "In", "Bi", "In", "In", "In", "Bi", "Bi", "Bi", "In", "In", "In", "Bi", "Bi", "Bi", "Bi", "Bi", "Bi", "In", "In", "In", "In", "In", "In"], "cartesian_positions_angstrom": [[-4.258, 4.941, -15.772], [-7.503, 10.304, -15.582], [-2.301, 2.153, -15.396], [-8.433, 5.51, -15.082], [-2.605, 9.492, -15.305], [0.633, 5.588, -14.91], [-4.338, 7.446, -13.81], [-7.176, 7.902, -13.875], [-5.57, 3.887, -13.2], [1.348, 7.93, -13.119], [-9.853, 3.717, -13.222], [-1.318, 3.792, -13.147], [-7.714, 3.808, -11.69], [-3.517, 3.858, -11.596], [3.532, 7.742, -11.595], [-8.449, 7.731, -11.556], [-3.049, 7.655, -11.518], [-0.614, 7.708, -11.401], [0.638, 3.854, -11.395], [-7.786, 5.769, -10.336], [-3.75, 9.599, -10.297], [-7.825, 9.639, -10.268], [-3.866, 1.969, -10.186], [-3.723, 5.769, -10.238], [0.026, 1.911, -10.179], [0.009, 5.784, -10.143], [-5.777, 9.576, -8.998], [-5.778, 5.816, -8.997], [-1.922, 1.931, -8.837], [-5.771, 2.007, -8.806], [-9.6, 5.697, -8.819], [1.916, 5.828, -8.77], [-1.901, 5.717, -8.77], [-5.772, 7.696, -7.562], [-5.781, 3.938, -7.506], [-9.602, 3.767, -7.511], [-1.912, 7.716, -7.492], [-9.617, 7.674, -7.49], [1.935, 7.732, -7.432], [-1.932, 3.817, -7.428], [0.027, -0.006, -6.117], [0.009, 3.836, -6.111], [-7.693, 3.846, -6.13], [-7.678, 7.691, -6.145], [-0.005, 7.703, -6.109], [-3.871, 3.855, -6.115], [-3.856, 7.695, -6.149], [0.0, 1.923, -4.76], [0.0, 5.77, -4.76], [-7.693, 5.77, -4.76], [-7.693, 9.616, -4.76], [-3.846, 1.923, -4.76], [-3.846, 5.77, -4.76], [-3.846, 9.616, -4.76], [-5.77, 9.616, -3.4], [-9.616, 5.77, -3.4], [-5.77, 1.923, -3.4], [-5.77, 5.77, -3.4], [1.923, 5.77, -3.4], [-1.923, 1.923, -3.4], [-1.923, 5.77, -3.4], [-9.616, 3.846, -2.04], [-9.616, 7.693, -2.04], [-5.77, 3.846, -2.04], [-5.77, 7.693, -2.04], [1.923, 7.693, -2.04], [-1.923, 3.846, -2.04], [-1.923, 7.693, -2.04], [-3.846, 7.693, -0.68], [-7.693, 3.846, -0.68], [0.0, 7.693, -0.68], [-3.846, 3.846, -0.68], [-7.693, 7.693, -0.68], [0.0, 0.0, -0.68], [0.0, 3.846, -0.68], [-3.846, 9.616, 0.68], [-7.693, 5.77, 0.68], [-3.846, 1.923, 0.68], [-3.846, 5.77, 0.68], [-7.693, 9.616, 0.68], [0.0, 1.923, 0.68], [0.0, 5.77, 0.68], [-1.923, 5.77, 2.04], [-5.77, 1.923, 2.04], [1.923, 5.77, 2.04], [-1.923, 1.923, 2.04], [-5.77, 5.77, 2.04], [-5.77, 9.616, 2.04], [-9.616, 5.77, 2.04], [-1.923, 7.693, 3.4], [-5.77, 3.846, 3.4], [1.923, 7.693, 3.4], [-1.923, 3.846, 3.4], [-5.77, 7.693, 3.4], [-9.616, 3.846, 3.4], [-9.616, 7.693, 3.4], [0.0, 3.846, 4.76], [0.0, 7.693, 4.76], [-7.693, 7.693, 4.76], [0.0, 0.0, 4.76], [-3.846, 3.846, 4.76], [-3.846, 7.693, 4.76], [-7.693, 3.846, 4.76], [-0.01, 5.751, 6.17], [-3.857, 1.929, 6.119], [-7.705, 9.612, 6.158], [-0.005, 1.933, 6.06], [-3.791, 5.779, 6.123], [-3.912, 9.601, 6.113], [-7.66, 5.774, 6.131], [-9.652, 5.808, 7.408], [-5.837, 1.934, 7.422], [-1.884, 1.926, 7.438], [1.918, 5.744, 7.554], [-5.689, 5.742, 7.478], [-1.925, 5.763, 7.585], [-5.796, 9.564, 7.563], [-5.756, 3.813, 8.838], [1.862, 3.787, 8.923], [1.955, 7.73, 8.837], [-1.844, 7.785, 8.841], [-1.968, 3.762, 8.915], [-9.599, 3.923, 8.768], [-5.866, 7.582, 8.936], [0.064, 8.303, 10.102], [-3.893, 3.084, 10.158], [-7.69, 4.471, 10.034], [-7.785, 6.956, 10.19], [-0.067, 3.948, 10.284], [-7.636, 11.456, 10.134], [-3.828, 7.833, 10.569], [-0.408, 6.172, 11.739], [-6.666, 9.491, 11.595], [0.128, 1.855, 12.025], [-7.64, 2.823, 12.145], [-4.033, 3.942, 12.627], [-8.109, 7.001, 12.922], [1.627, 7.67, 13.293], [-2.938, 6.734, 13.176], [-9.362, 4.324, 14.158], [0.893, 4.545, 14.164], [-1.164, 9.067, 14.26], [-6.067, 5.237, 14.45], [-7.699, 9.735, 14.458], [-1.943, 2.774, 14.459], [-3.19, 10.397, 16.169], [1.731, 1.866, 16.701], [-1.121, 6.008, 15.984], [-3.515, 4.321, 17.072], [-5.621, 8.291, 16.515], [-1.056, 0.493, 17.268], [-7.472, 4.515, 18.467], [1.512, 4.78, 17.298], [-0.815, 8.717, 17.4], [-10.097, 2.946, 18.302], [-0.916, 3.362, 18.365], [-3.315, 7.232, 18.169], [-6.758, 7.399, 19.234], [-1.18, 0.372, 20.286], [-3.555, 4.375, 20.288]]}, "structure_relaxed_in_r2scan": {"lattice_angstrom": [[3.846, 7.693, 0.0], [-11.539, 3.846, 0.0], [-1.711, -2.382, 36.295]], "species": ["Bi", "Bi", "Bi", "Bi", "Bi", "Bi", "In", "In", "In", "In", "In", "In", "Si", "Si", "Si", "Si", "Si", "Si", "Si", "Si", "Si", "Si", "Si", "Si", "Si", "Si", "Si", "Si", "Si", "Si", "Si", "Si", "Si", "Si", "Si", "Si", "Si", "Si", "Si", "Si", "Si", "Si", "Si", "Si", "Si", "Si", "Si", "Si", "Si", "Si", "Si", "Si", "Si", "Si", "Si", "Si", "Si", "Si", "Si", "Si", "Si", "Si", "Si", "Si", "Si", "Si", "Si", "Si", "Si", "Si", "Si", "Si", "Si", "Si", "Si", "Si", "Si", "Si", "Si", "Si", "Si", "Si", "Si", "Si", "Si", "Si", "Si", "Si", "Si", "Si", "Si", "Si", "Si", "Si", "Si", "Si", "Si", "Si", "Si", "Si", "Si", "Si", "Si", "Si", "Si", "Si", "Si", "Si", "Si", "Si", "Si", "Si", "Si", "Si", "Si", "Si", "Si", "Si", "Si", "Si", "Si", "Si", "Si", "Si", "Si", "Si", "Si", "Si", "Si", "Si", "In", "In", "In", "Bi", "Bi", "In", "In", "In", "Bi", "In", "In", "In", "Bi", "Bi", "Bi", "In", "In", "In", "Bi", "Bi", "Bi", "Bi", "Bi", "Bi", "In", "In", "In", "In", "In", "In"], "cartesian_positions_angstrom": [[-4.298, 4.916, -15.729], [-7.495, 10.335, -15.589], [-2.344, 2.18, -15.424], [-8.462, 5.517, -15.072], [-2.557, 9.494, -15.25], [0.613, 5.59, -14.87], [-4.334, 7.46, -13.792], [-7.186, 7.915, -13.879], [-5.572, 3.911, -13.128], [1.334, 7.951, -13.091], [-9.855, 3.709, -13.194], [-1.335, 3.712, -13.08], [-7.73, 3.809, -11.661], [-3.519, 3.841, -11.552], [3.519, 7.74, -11.58], [-8.426, 7.724, -11.539], [-3.065, 7.654, -11.494], [-0.631, 7.699, -11.393], [0.657, 3.851, -11.401], [-7.771, 5.772, -10.312], [-3.759, 9.591, -10.277], [-7.824, 9.634, -10.254], [-3.872, 1.947, -10.165], [-3.727, 5.765, -10.216], [0.032, 1.915, -10.174], [0.009, 5.772, -10.152], [-5.783, 9.579, -8.986], [-5.774, 5.813, -8.978], [-1.919, 1.927, -8.835], [-5.775, 2.001, -8.796], [-9.598, 5.695, -8.814], [1.906, 5.823, -8.772], [-1.892, 5.712, -8.769], [-5.777, 7.696, -7.554], [-5.783, 3.931, -7.501], [-9.601, 3.767, -7.51], [-1.908, 7.709, -7.492], [-9.622, 7.675, -7.496], [1.937, 7.724, -7.434], [-1.93, 3.815, -7.428], [0.027, -0.005, -6.117], [0.011, 3.836, -6.11], [-7.694, 3.847, -6.126], [-7.687, 7.693, -6.144], [-0.004, 7.702, -6.109], [-3.87, 3.854, -6.114], [-3.854, 7.694, -6.15], [0.0, 1.923, -4.76], [0.0, 5.77, -4.76], [-7.693, 5.77, -4.76], [-7.693, 9.616, -4.76], [-3.846, 1.923, -4.76], [-3.846, 5.77, -4.76], [-3.846, 9.616, -4.76], [-5.77, 9.616, -3.4], [-9.616, 5.77, -3.4], [-5.77, 1.923, -3.4], [-5.77, 5.77, -3.4], [1.923, 5.77, -3.4], [-1.923, 1.923, -3.4], [-1.923, 5.77, -3.4], [-9.616, 3.846, -2.04], [-9.616, 7.693, -2.04], [-5.77, 3.846, -2.04], [-5.77, 7.693, -2.04], [1.923, 7.693, -2.04], [-1.923, 3.846, -2.04], [-1.923, 7.693, -2.04], [-3.846, 7.693, -0.68], [-7.693, 3.846, -0.68], [0.0, 7.693, -0.68], [-3.846, 3.846, -0.68], [-7.693, 7.693, -0.68], [0.0, 0.0, -0.68], [0.0, 3.846, -0.68], [-3.846, 9.616, 0.68], [-7.693, 5.77, 0.68], [-3.846, 1.923, 0.68], [-3.846, 5.77, 0.68], [-7.693, 9.616, 0.68], [0.0, 1.923, 0.68], [0.0, 5.77, 0.68], [-1.923, 5.77, 2.04], [-5.77, 1.923, 2.04], [1.923, 5.77, 2.04], [-1.923, 1.923, 2.04], [-5.77, 5.77, 2.04], [-5.77, 9.616, 2.04], [-9.616, 5.77, 2.04], [-1.923, 7.693, 3.4], [-5.77, 3.846, 3.4], [1.923, 7.693, 3.4], [-1.923, 3.846, 3.4], [-5.77, 7.693, 3.4], [-9.616, 3.846, 3.4], [-9.616, 7.693, 3.4], [0.0, 3.846, 4.76], [0.0, 7.693, 4.76], [-7.693, 7.693, 4.76], [0.0, 0.0, 4.76], [-3.846, 3.846, 4.76], [-3.846, 7.693, 4.76], [-7.693, 3.846, 4.76], [-0.013, 5.752, 6.167], [-3.862, 1.933, 6.122], [-7.702, 9.616, 6.152], [-0.007, 1.932, 6.058], [-3.794, 5.779, 6.12], [-3.915, 9.602, 6.111], [-7.664, 5.771, 6.132], [-9.655, 5.811, 7.408], [-5.844, 1.94, 7.42], [-1.887, 1.934, 7.432], [1.918, 5.746, 7.536], [-5.692, 5.746, 7.468], [-1.928, 5.767, 7.582], [-5.8, 9.57, 7.558], [-5.762, 3.819, 8.828], [1.862, 3.798, 8.906], [1.942, 7.73, 8.811], [-1.856, 7.788, 8.842], [-1.972, 3.769, 8.908], [-9.61, 3.924, 8.768], [-5.865, 7.586, 8.928], [0.061, 8.324, 10.072], [-3.901, 3.088, 10.134], [-7.698, 4.473, 10.024], [-7.792, 6.948, 10.165], [-0.059, 3.981, 10.26], [-7.664, 11.448, 10.113], [-3.847, 7.821, 10.544], [-0.4, 6.205, 11.702], [-6.702, 9.463, 11.548], [0.198, 1.879, 11.99], [-7.655, 2.824, 12.151], [-4.07, 3.907, 12.606], [-8.066, 6.975, 12.923], [1.558, 7.575, 13.468], [-2.975, 6.689, 13.126], [-9.42, 4.346, 14.135], [0.912, 4.514, 14.204], [-1.204, 9.006, 14.168], [-6.062, 5.183, 14.45], [-7.661, 9.691, 14.439], [-1.875, 2.748, 14.324], [-3.148, 10.406, 16.198], [1.711, 1.95, 16.705], [-1.089, 5.985, 16.073], [-3.464, 4.307, 17.12], [-5.52, 8.299, 16.492], [-0.996, 0.5, 17.21], [-7.511, 4.6, 18.41], [1.557, 4.894, 17.405], [-0.78, 8.774, 17.326], [-10.077, 2.938, 18.287], [-0.862, 3.343, 18.407], [-3.246, 7.234, 18.199], [-6.691, 7.445, 19.279], [-1.2, 0.366, 20.256], [-3.58, 4.3, 20.318]]}}, {"contact_face": "(110)", "contact_strains_percent": [-0.0, -6.0], "area_angstrom2": 103.6, "formula": "Bi24In26Si140", "electron_barrier_eV": 0.88, "hole_barrier_eV": 0.24, "interface_energy_J_per_m2": 0.86, "k_mesh": [4, 2, 1], "largest_force_eV_per_angstrom": 0.049, "relaxation_settled": true, "thickest_mixed_layer_angstrom": 0.0, "contact_atoms": 50, "contact_atoms_over_3.6_angstrom_from_the_semiconductors": 38, "structure_from_the_learned_potential": {"lattice_angstrom": [[3.846, 7.693, 0.0], [-11.539, 3.846, 0.0], [-4.703, -3.56, 43.214]], "species": ["Bi", "Bi", "Bi", "Bi", "Bi", "Bi", "In", "In", "In", "In", "Si", "Si", "Si", "Si", "Si", "Si", "Si", "Si", "Si", "Si", "Si", "Si", "Si", "Si", "Si", "Si", "Si", "Si", "Si", "Si", "Si", "Si", "Si", "Si", "Si", "Si", "Si", "Si", "Si", "Si", "Si", "Si", "Si", "Si", "Si", "Si", "Si", "Si", "Si", "Si", "Si", "Si", "Si", "Si", "Si", "Si", "Si", "Si", "Si", "Si", "Si", "Si", "Si", "Si", "Si", "Si", "Si", "Si", "Si", "Si", "Si", "Si", "Si", "Si", "Si", "Si", "Si", "Si", "Si", "Si", "Si", "Si", "Si", "Si", "Si", "Si", "Si", "Si", "Si", "Si", "Si", "Si", "Si", "Si", "Si", "Si", "Si", "Si", "Si", "Si", "Si", "Si", "Si", "Si", "Si", "Si", "Si", "Si", "Si", "Si", "Si", "Si", "Si", "Si", "Si", "Si", "Si", "Si", "Si", "Si", "Si", "Si", "Si", "Si", "Si", "Si", "Si", "Si", "Si", "Si", "Si", "Si", "Si", "Si", "Si", "Si", "Si", "Si", "Si", "Si", "Si", "Si", "Si", "Si", "Si", "Si", "Si", "Si", "Si", "Si", "In", "In", "In", "In", "Bi", "Bi", "Bi", "Bi", "Bi", "Bi", "In", "In", "In", "In", "In", "In", "Bi", "Bi", "Bi", "Bi", "Bi", "Bi", "In", "In", "In", "In", "In", "In", "Bi", "Bi", "Bi", "Bi", "Bi", "Bi", "In", "In", "In", "In", "In", "In"], "cartesian_positions_angstrom": [[-0.546, 5.953, -16.615], [0.514, 1.893, -16.508], [-7.515, 10.299, -16.677], [-0.255, 9.366, -16.564], [-6.324, 4.276, -15.29], [-5.233, 7.183, -15.273], [1.968, 5.691, -14.627], [-1.866, 2.072, -14.631], [-9.1, 5.154, -14.374], [-2.465, 6.392, -14.37], [-1.983, 4.115, -13.054], [-9.546, 7.451, -13.067], [1.921, 7.73, -12.991], [-5.828, 3.137, -12.818], [-5.698, 8.386, -12.843], [-5.762, 10.836, -12.778], [-1.916, 8.393, -12.775], [0.005, 3.867, -11.742], [-7.676, 7.743, -11.65], [-3.853, 3.816, -11.644], [-7.722, 11.452, -11.6], [0.037, 7.795, -11.588], [-7.704, 3.688, -11.482], [-3.829, 7.859, -11.481], [-0.0, 5.783, -10.309], [0.015, 1.932, -10.323], [-3.887, 5.788, -10.303], [-7.654, 5.765, -10.31], [-7.752, 9.592, -10.166], [-3.778, 1.965, -10.161], [-3.843, 9.619, -9.975], [-9.6, 5.785, -8.934], [-1.935, 5.763, -8.933], [-5.771, 5.774, -8.881], [1.864, 5.769, -8.845], [-1.848, 1.935, -8.85], [-5.834, 9.619, -8.768], [-5.698, 1.928, -8.767], [-1.904, 3.867, -7.509], [-9.63, 7.68, -7.508], [-9.63, 3.89, -7.49], [-1.906, 7.657, -7.489], [1.926, 7.699, -7.488], [-5.747, 3.874, -7.467], [-5.791, 7.672, -7.467], [-0.003, 0.008, -6.119], [0.002, 3.847, -6.126], [-7.692, 3.855, -6.129], [-7.714, 7.684, -6.121], [0.007, 7.687, -6.12], [-3.823, 3.856, -6.122], [-3.845, 7.686, -6.129], [0.0, 1.923, -4.76], [0.0, 5.77, -4.76], [-7.693, 5.77, -4.76], [-7.693, 9.616, -4.76], [-3.846, 1.923, -4.76], [-3.846, 5.77, -4.76], [-3.846, 9.616, -4.76], [-5.77, 9.616, -3.4], [-9.616, 5.77, -3.4], [-5.77, 1.923, -3.4], [-5.77, 5.77, -3.4], [1.923, 5.77, -3.4], [-1.923, 1.923, -3.4], [-1.923, 5.77, -3.4], [-9.616, 3.846, -2.04], [-9.616, 7.693, -2.04], [-5.77, 3.846, -2.04], [-5.77, 7.693, -2.04], [1.923, 7.693, -2.04], [-1.923, 3.846, -2.04], [-1.923, 7.693, -2.04], [-3.846, 7.693, -0.68], [-7.693, 3.846, -0.68], [0.0, 7.693, -0.68], [-3.846, 3.846, -0.68], [-7.693, 7.693, -0.68], [0.0, 0.0, -0.68], [0.0, 3.846, -0.68], [-3.846, 9.616, 0.68], [-7.693, 5.77, 0.68], [-3.846, 1.923, 0.68], [-3.846, 5.77, 0.68], [-7.693, 9.616, 0.68], [0.0, 1.923, 0.68], [0.0, 5.77, 0.68], [-1.923, 5.77, 2.04], [-5.77, 1.923, 2.04], [1.923, 5.77, 2.04], [-1.923, 1.923, 2.04], [-5.77, 5.77, 2.04], [-5.77, 9.616, 2.04], [-9.616, 5.77, 2.04], [-1.923, 7.693, 3.4], [-5.77, 3.846, 3.4], [1.923, 7.693, 3.4], [-1.923, 3.846, 3.4], [-5.77, 7.693, 3.4], [-9.616, 3.846, 3.4], [-9.616, 7.693, 3.4], [0.0, 3.846, 4.76], [0.0, 7.693, 4.76], [-7.693, 7.693, 4.76], [0.0, 0.0, 4.76], [-3.846, 3.846, 4.76], [-3.846, 7.693, 4.76], [-7.693, 3.846, 4.76], [-0.002, 5.769, 6.125], [-3.844, 1.916, 6.118], [-7.716, 9.606, 6.121], [-0.007, 1.93, 6.119], [-3.826, 5.778, 6.121], [-3.846, 9.608, 6.128], [-7.695, 5.777, 6.129], [-5.749, 5.79, 7.466], [-5.791, 9.588, 7.465], [-1.927, 1.916, 7.488], [-9.634, 5.807, 7.488], [-1.91, 9.57, 7.49], [-1.91, 5.782, 7.506], [1.905, 5.75, 7.506], [-5.704, 3.842, 8.765], [-9.688, 3.842, 8.763], [-1.862, 3.847, 8.843], [1.848, 7.68, 8.848], [-5.77, 7.689, 8.88], [-1.942, 7.675, 8.934], [-9.603, 7.701, 8.932], [-7.697, 3.844, 9.97], [-3.787, 3.871, 10.161], [3.778, 7.65, 10.158], [-3.889, 7.7, 10.31], [-7.652, 7.676, 10.304], [0.002, 3.835, 10.308], [-0.017, 7.686, 10.319], [-3.835, 9.778, 11.479], [-7.707, 5.603, 11.478], [-3.817, 2.011, 11.596], [-0.035, 1.82, 11.582], [-3.861, 5.719, 11.647], [-7.685, 9.649, 11.645], [-0.008, 5.752, 11.74], [-5.775, 2.626, 12.776], [-9.621, 5.069, 12.765], [-5.709, 10.326, 12.82], [-5.837, 5.075, 12.84], [-1.92, 1.88, 12.983], [-1.996, 6.008, 13.067], [1.981, 5.502, 13.05], [-2.448, 8.306, 14.363], [-9.079, 7.071, 14.358], [1.868, 7.544, 14.632], [-1.974, 3.916, 14.619], [-5.221, 9.19, 15.292], [-6.315, 6.284, 15.264], [-4.023, 3.169, 16.68], [-11.294, 4.126, 16.583], [-0.526, 7.712, 16.508], [0.533, 3.648, 16.6], [-2.229, 5.247, 18.091], [2.292, 5.885, 17.845], [-7.203, 3.549, 17.196], [-1.908, 1.613, 18.273], [-8.475, 6.231, 18.083], [-3.786, 8.011, 18.08], [-10.114, 4.41, 20.101], [-5.095, 5.664, 20.018], [0.357, 7.124, 19.957], [-0.315, 3.664, 20.055], [-6.941, 8.521, 19.553], [-5.746, 2.156, 19.846], [-1.961, 1.505, 21.61], [-8.431, 6.616, 21.502], [-3.499, 7.824, 21.572], [2.678, 5.976, 21.639], [-7.808, 3.346, 21.678], [-2.748, 4.602, 21.61], [-5.446, 9.136, 23.634], [-4.418, 2.432, 23.137], [1.087, 3.962, 23.386], [0.408, 0.473, 23.187], [-6.13, 5.548, 23.098], [-1.214, 6.648, 23.298], [3.001, 5.797, 25.116], [-7.746, 3.709, 25.119], [-2.827, 4.44, 24.949], [-9.034, 6.386, 26.013], [-3.193, 7.883, 25.361], [-2.494, 0.828, 25.112]]}, "structure_relaxed_in_r2scan": {"lattice_angstrom": [[3.846, 7.693, 0.0], [-11.539, 3.846, 0.0], [-4.661, -3.574, 43.208]], "species": ["Bi", "Bi", "Bi", "Bi", "Bi", "Bi", "In", "In", "In", "In", "Si", "Si", "Si", "Si", "Si", "Si", "Si", "Si", "Si", "Si", "Si", "Si", "Si", "Si", "Si", "Si", "Si", "Si", "Si", "Si", "Si", "Si", "Si", "Si", "Si", "Si", "Si", "Si", "Si", "Si", "Si", "Si", "Si", "Si", "Si", "Si", "Si", "Si", "Si", "Si", "Si", "Si", "Si", "Si", "Si", "Si", "Si", "Si", "Si", "Si", "Si", "Si", "Si", "Si", "Si", "Si", "Si", "Si", "Si", "Si", "Si", "Si", "Si", "Si", "Si", "Si", "Si", "Si", "Si", "Si", "Si", "Si", "Si", "Si", "Si", "Si", "Si", "Si", "Si", "Si", "Si", "Si", "Si", "Si", "Si", "Si", "Si", "Si", "Si", "Si", "Si", "Si", "Si", "Si", "Si", "Si", "Si", "Si", "Si", "Si", "Si", "Si", "Si", "Si", "Si", "Si", "Si", "Si", "Si", "Si", "Si", "Si", "Si", "Si", "Si", "Si", "Si", "Si", "Si", "Si", "Si", "Si", "Si", "Si", "Si", "Si", "Si", "Si", "Si", "Si", "Si", "Si", "Si", "Si", "Si", "Si", "Si", "Si", "Si", "Si", "In", "In", "In", "In", "Bi", "Bi", "Bi", "Bi", "Bi", "Bi", "In", "In", "In", "In", "In", "In", "Bi", "Bi", "Bi", "Bi", "Bi", "Bi", "In", "In", "In", "In", "In", "In", "Bi", "Bi", "Bi", "Bi", "Bi", "Bi", "In", "In", "In", "In", "In", "In"], "cartesian_positions_angstrom": [[-0.548, 5.97, -16.54], [0.529, 1.868, -16.454], [-7.497, 10.288, -16.609], [-0.298, 9.309, -16.515], [-6.271, 4.255, -15.294], [-5.256, 7.216, -15.285], [1.99, 5.682, -14.583], [-1.902, 2.079, -14.622], [-9.056, 5.126, -14.343], [-2.49, 6.395, -14.331], [-1.988, 4.122, -13.025], [-9.548, 7.427, -13.047], [1.919, 7.728, -12.966], [-5.834, 3.139, -12.797], [-5.697, 8.38, -12.817], [-5.767, 10.825, -12.76], [-1.923, 8.396, -12.755], [0.004, 3.858, -11.729], [-7.671, 7.735, -11.64], [-3.862, 3.817, -11.628], [-7.713, 11.465, -11.589], [0.021, 7.786, -11.576], [-7.71, 3.698, -11.476], [-3.83, 7.844, -11.472], [0.001, 5.776, -10.302], [0.013, 1.931, -10.308], [-3.889, 5.786, -10.294], [-7.654, 5.761, -10.302], [-7.754, 9.59, -10.167], [-3.783, 1.965, -10.158], [-3.844, 9.618, -9.976], [-9.599, 5.788, -8.931], [-1.936, 5.759, -8.933], [-5.773, 5.773, -8.875], [1.867, 5.77, -8.844], [-1.857, 1.933, -8.847], [-5.835, 9.62, -8.774], [-5.702, 1.925, -8.77], [-1.905, 3.866, -7.508], [-9.631, 7.681, -7.507], [-9.632, 3.889, -7.494], [-1.906, 7.655, -7.493], [1.926, 7.698, -7.489], [-5.751, 3.872, -7.468], [-5.79, 7.674, -7.47], [-0.003, 0.008, -6.12], [0.001, 3.847, -6.126], [-7.696, 3.854, -6.131], [-7.712, 7.686, -6.123], [0.006, 7.686, -6.121], [-3.826, 3.855, -6.124], [-3.843, 7.686, -6.132], [0.0, 1.923, -4.76], [0.0, 5.77, -4.76], [-7.693, 5.77, -4.76], [-7.693, 9.616, -4.76], [-3.846, 1.923, -4.76], [-3.846, 5.77, -4.76], [-3.846, 9.616, -4.76], [-5.77, 9.616, -3.4], [-9.616, 5.77, -3.4], [-5.77, 1.923, -3.4], [-5.77, 5.77, -3.4], [1.923, 5.77, -3.4], [-1.923, 1.923, -3.4], [-1.923, 5.77, -3.4], [-9.616, 3.846, -2.04], [-9.616, 7.693, -2.04], [-5.77, 3.846, -2.04], [-5.77, 7.693, -2.04], [1.923, 7.693, -2.04], [-1.923, 3.846, -2.04], [-1.923, 7.693, -2.04], [-3.846, 7.693, -0.68], [-7.693, 3.846, -0.68], [0.0, 7.693, -0.68], [-3.846, 3.846, -0.68], [-7.693, 7.693, -0.68], [0.0, 0.0, -0.68], [0.0, 3.846, -0.68], [-3.846, 9.616, 0.68], [-7.693, 5.77, 0.68], [-3.846, 1.923, 0.68], [-3.846, 5.77, 0.68], [-7.693, 9.616, 0.68], [0.0, 1.923, 0.68], [0.0, 5.77, 0.68], [-1.923, 5.77, 2.04], [-5.77, 1.923, 2.04], [1.923, 5.77, 2.04], [-1.923, 1.923, 2.04], [-5.77, 5.77, 2.04], [-5.77, 9.616, 2.04], [-9.616, 5.77, 2.04], [-1.923, 7.693, 3.4], [-5.77, 3.846, 3.4], [1.923, 7.693, 3.4], [-1.923, 3.846, 3.4], [-5.77, 7.693, 3.4], [-9.616, 3.846, 3.4], [-9.616, 7.693, 3.4], [0.0, 3.846, 4.76], [0.0, 7.693, 4.76], [-7.693, 7.693, 4.76], [0.0, 0.0, 4.76], [-3.846, 3.846, 4.76], [-3.846, 7.693, 4.76], [-7.693, 3.846, 4.76], [-0.002, 5.769, 6.125], [-3.844, 1.915, 6.119], [-7.715, 9.608, 6.123], [-0.007, 1.93, 6.12], [-3.827, 5.776, 6.122], [-3.844, 9.609, 6.13], [-7.697, 5.776, 6.131], [-5.751, 5.789, 7.468], [-5.789, 9.591, 7.466], [-1.927, 1.918, 7.487], [-9.634, 5.807, 7.491], [-1.908, 9.574, 7.492], [-1.909, 5.783, 7.506], [1.903, 5.75, 7.506], [-5.705, 3.842, 8.771], [-9.686, 3.844, 8.767], [-1.868, 3.846, 8.842], [1.855, 7.683, 8.845], [-5.77, 7.69, 8.873], [-1.941, 7.676, 8.93], [-9.606, 7.703, 8.932], [-7.697, 3.845, 9.971], [-3.786, 3.872, 10.164], [3.78, 7.652, 10.156], [-3.889, 7.702, 10.298], [-7.653, 7.678, 10.293], [-0.003, 3.841, 10.302], [-0.014, 7.684, 10.306], [-3.832, 9.765, 11.472], [-7.711, 5.619, 11.466], [-3.83, 1.997, 11.586], [-0.023, 1.83, 11.574], [-3.872, 5.728, 11.633], [-7.679, 9.648, 11.627], [-0.008, 5.76, 11.729], [-5.776, 2.638, 12.758], [-9.616, 5.068, 12.751], [-5.706, 10.326, 12.794], [-5.844, 5.082, 12.812], [-1.923, 1.886, 12.963], [-2.0, 6.036, 13.043], [1.985, 5.493, 13.022], [-2.496, 8.336, 14.337], [-9.054, 7.067, 14.331], [1.899, 7.535, 14.623], [-2.001, 3.935, 14.579], [-5.278, 9.214, 15.293], [-6.283, 6.251, 15.274], [-4.074, 3.173, 16.587], [-11.269, 4.179, 16.542], [-0.555, 7.737, 16.461], [0.528, 3.638, 16.524], [-2.255, 5.217, 18.046], [2.24, 5.905, 17.78], [-7.246, 3.564, 17.237], [-1.915, 1.637, 18.263], [-8.532, 6.26, 18.062], [-3.738, 7.961, 18.065], [-10.095, 4.36, 20.1], [-5.112, 5.657, 20.019], [0.396, 7.171, 19.959], [-0.341, 3.724, 20.007], [-6.972, 8.595, 19.495], [-5.755, 2.184, 19.814], [-1.922, 1.533, 21.616], [-8.439, 6.624, 21.452], [-3.487, 7.818, 21.558], [2.674, 5.983, 21.657], [-7.806, 3.328, 21.741], [-2.782, 4.584, 21.591], [-5.404, 9.042, 23.699], [-4.386, 2.389, 23.17], [1.112, 3.946, 23.428], [0.424, 0.496, 23.165], [-6.144, 5.58, 23.1], [-1.24, 6.596, 23.285], [2.996, 5.855, 25.118], [-7.68, 3.673, 25.146], [-2.79, 4.425, 24.96], [-8.977, 6.369, 25.978], [-3.122, 7.854, 25.43], [-2.48, 0.836, 25.146]]}}], "notes_on_the_results": {"notes": ["at hole barriers under 0.25 eV the Fermi level is inside r²SCAN's own valence band, whose holes may hold the barrier up"]}, "run_times": ["structure search with the learned potential PET-MAD, 3 runs (160 to 213 atoms): 891 to 912 s each on 16 vCPUs (AMD EPYC).", "r²SCAN relaxation in our DFT code, 3 runs (160 to 213 atoms): 164 to 893 s each on 16 vCPUs (AMD EPYC, Intel Xeon).", "r²SCAN single point in our DFT code (213 atoms): 591 s on 60 vCPUs (AMD EPYC).", "r²SCAN single point in our DFT code, 2 runs (160 to 190 atoms): 110 to 200 s each on 16 vCPUs (AMD EPYC, Intel Xeon)."]}